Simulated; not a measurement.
{"formula": "C14H8AgN3O3", "space_group": "P-1", "property": "refractive index and optical absorption", "method": {"name": "r²SCAN+rVV10 by independent particles, moved to HSE06's gap, without excitons, local fields, phonons or spin–orbit coupling", "program": "dft", "known_error": "In our tests on 54 crystals with direct gaps over 1.2 eV, it missed the refractive index measured below the gap by 3% on average, while Abbe numbers were about a quarter too high, and absorption near the edge was often only half the measured."}, "notes": ["Local fields would lower the index and the absorption most for light polarised perpendicular to its layers. In our tests on four layered semiconductors, that index less the one within the layers was 0.2 to 0.6 too high, so a large birefringence may be half the real one, and a small one many times too small or of the wrong sign.", "The onsets share the error of HSE06's gap. In our tests on 80 compounds of Cu or Ag, HSE06 missed the measured gap by 0.35 eV on average, and was usually too narrow.", "Coordinates of k are in the reciprocal axes of the conventional cell.", "The remaining notes are on the crystal's structure and ground state.", "r²SCAN+rVV10 puts Cu's and Ag's filled d levels too high, so such a compound's gap is typically 0.6 to 1.1 eV too narrow, and can close."], "caution": "The crystal's structure or ground state is in some doubt; see the notes after the results.", "structure": {"cell": {"a": 6.969, "b": 10.105, "c": 10.403, "alpha": 112.79, "beta": 95.1, "gamma": 106.18}, "sites": [["Ag", "2i", 0.1651, 0.0672, 0.1761], ["C", "2i", 0.0388, 0.6966, 0.3656], ["C", "2i", 0.0597, 0.7529, 0.6134], ["C", "2i", 0.0951, 0.223, 0.6239], ["C", "2i", 0.1145, 0.682, 0.4855], ["C", "2i", 0.1502, 0.1605, 0.4936], ["C", "2i", 0.2979, 0.0882, 0.4852], ["C", "2i", 0.3783, 0.5783, 0.9058], ["C", "2i", 0.3694, 0.6504, 0.0476], ["C", "2i", 0.4202, 0.1158, 0.9483], ["C", "2i", 0.4293, 0.0323, 0.4955], ["C", "2i", 0.4703, 0.8066, 0.1216], ["C", "2i", 0.487, 0.6643, 0.8415], ["C", "2i", 0.4945, 0.5948, 0.6957], ["C", "2i", 0.4974, 0.5328, 0.5695], ["O", "2i", 0.054, 0.2743, 0.924], ["O", "2i", 0.0845, 0.8512, 0.9591], ["O", "2i", 0.0829, 0.3921, 0.1534], ["N", "2i", 0.0197, 0.2747, 0.0393], ["N", "2i", 0.0688, 0.1684, 0.3748], ["N", "2i", 0.4112, 0.1833, 0.085], ["H", "2i", 0.1158, 0.7454, 0.7101], ["H", "2i", 0.0801, 0.6445, 0.2648], ["H", "2i", 0.157, 0.2075, 0.7141], ["H", "2i", 0.2164, 0.6177, 0.4813], ["H", "2i", 0.3017, 0.457, 0.8455], ["H", "2i", 0.2831, 0.5832, 0.0967], ["H", "2i", 0.337, -0.0059, 0.8938], ["H", "2i", 0.4654, 0.8689, 0.2317]], "relaxed_in": "r²SCAN+rVV10", "starting_structure": "a measured one from the Crystallography Open Database"}, "values": {"refractive_index_at_long_wavelengths": 2.0, "electronic_permittivity": 3.98, "refractive_index_at_589_nm": 2.14, "refractive_index_at_589_nm_by_polarisation": {"at 50° from b": 1.74, "at 45° from c": 2.17, "at 48° from c": 2.44}, "birefringence_at_long_wavelengths": 0.548, "birefringence_at_589_nm": 0.706, "abbe_number": 7.8, "onset_of_direct_absorption_at_1_per_μm_eV": 2.89, "onset_above_band_gap_eV": 0.05, "onset_of_direct_absorption_at_10_per_μm_eV": 3.36, "direct_absorption_at_589_nm_per_μm": 0, "efficiency_of_an_ideal_solar_cell_0.5_μm_thick_by_direct_absorption_percent": 5.5}, "ground_state": {"method": "r²SCAN+rVV10", "program": "dft", "energy_above_hull_meV_per_atom": 514, "magnetic_order": "none"}, "notes_on_the_results": {"notes": ["Every transition is moved up by 1.08 eV, which makes the least direct gap 2.84 eV, as in HSE06. That is also its band gap.", "The transition across r²SCAN+rVV10's least direct gap, at the zone-boundary point k = (0, 0.5, −0.5), is forbidden or nearly so: its Kane energy 2|p|²/m is under 0.01 eV. The first transition at that point whose mean Kane energy is 1 eV or more lies 0.53 eV higher.", "Some polarisation reaches 1 per μm at 2.85 eV, and at 3.31 eV all of them do, a spread of 0.47 eV. The first polarisation lies at 37° from a and the last at 39° from b, 85° apart.", "Up to 10 eV, the mean ε₂, smoothed, has peaks of 9.9 at 3.9 eV, 4.4 at 6.0 eV, 3.3 at 6.6 eV and 1.2 at 9.6 eV.", "Sunlight (AM1.5G) offers 2.8 mA/cm² above the band gap of 2.84 eV, of which a film 500 nm thick on a mirror, with no reflection at its front, absorbs 2.4. With only the radiative loss of a perfect absorber with that gap, a film's efficiency would be 5.5%.", "The remaining notes are on the crystal's structure and ground state.", "The crystal's relaxation moved far from the starting structure.", "Its volume ends 7% smaller than in the measured structure from which it began. The calculation leaves out thermal and zero-point expansion."]}, "run_times": {"this_property": ["HSE06 single point with band energies (58 atoms, 16 k-points, bands at 5 k-points): 54 s on 32 vCPUs (AMD EPYC).", "r²SCAN+rVV10 single point with independent-particle optics, 2 runs (58 atoms, 36 k-points): 46 s (1 k-point for the optics, 77 empty bands) and 14 min (148 empty bands) on 16 vCPUs (AMD EPYC).", "Together these used 4.4 vCPU-hours."]}}